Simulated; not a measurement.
{"formula": "Se", "space_group": "P3_221", "property": "relaxed structure and ground state", "method": {"name": "PBE+D3", "program": "dft", "in_general": "The crystal is relaxed with density functional theory in a plane-wave PAW code, using PBE+D3, with spin. That is PBE, a GGA functional, with the D3(BJ) correction for dispersion forces. DFT starts from a learned potential's guess (PET-MAD or PET-OMat) where that lies near the starting structure, and from the starting structure too where the guess goes far. A few collinear magnetic orders are tried wherever a moment survives, and the relaxation keeps the starting symmetry unless such an order lowers it. All this is at 0 K, for perfectly ordered crystals, without zero-point energy, spin–orbit coupling or a Hubbard U."}, "values": {"volume_Å3_per_atom": 24.5, "density_g_per_cm3": 5.35, "formation_energy_eV_per_atom": -0.001, "band_gap_eV": 0.47, "least_direct_gap_eV": 0.54, "magnetic_order": "none"}, "structure": {"cell": {"a": 4.068, "c": 5.128}, "sites": [["Se", "3a", 0.2472, 0, "2/3"]], "relaxed_in": "PBE+D3", "starting_structure": "a measured one from the Crystallography Open Database", "before_relaxation": {"space_group": "P3_221", "cell": {"a": 4.355, "c": 4.949}, "sites": [["Se", "3a", 0.217, 0, "2/3"]]}}, "measured": ["Measured at an unlisted temperature: a = 4.355 Å and c = 4.949 Å (Wyckoff, Crystal Structures, volume 1, 1963; COD 9008579). The relaxed volume is 9.6% smaller. In the measured cell, the relaxed fractional coordinates put every atom within 0.14 Å of its measured place."], "notes_on_the_results": {"notes": ["Relaxed Se: space group P3_221, 3 atoms in the primitive cell, 24.50 Å³ per atom, 5.35 g/cm³", "Neighbours: Se has 2 Se at 2.44 Å (104° apart).", "The strongest bonds, judged by their lengths, form chains, and the shortest contact between those is Se–Se at 3.20 Å.", "Formation energy: −0.001 eV per atom, from trigonal Se (space group P3_121).", "Magnetism: no moments survive from a start with parallel spins.", "Band gap (PBE+D3): 0.47 eV, indirect, from a point near k = (0.37, 0.26, 0.5) to H. At their nearest, the two edges' k-points lie 0.12 Å⁻¹ apart. The least direct gap is 0.54 eV, at H. Here k is in the reciprocal axes of the conventional cell."]}, "run_times": {"this_calculation": ["PBE+D3 single point (3 atoms, 5×5×5 k-mesh, spin-polarised): 6 s on 4 vCPUs (Intel Xeon).", "PBE+D3 relaxation, 4 runs (3 atoms): from 8 s (144 k-points, 5 steps) to 21 s (486 k-points, 6 steps) on 4 vCPUs (Intel Xeon), summing to 59 s.", "PBE+D3 single point with band energies, 2 runs (3 atoms, 384 k-points): 4 s (bands at 21 k-points) and 10 s (bands at 196 k-points) on 4 vCPUs (Intel Xeon).", "s-dftd3, D3 dispersion energies at several volumes (3 atoms): 1 s on 4 vCPUs (AMD EPYC).", "Together these used 5.3 vCPU-minutes."]}}